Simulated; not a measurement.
{"formula": "InGaS3", "space_group": "Cmc2_1", "property": "point defect", "of": {"defect": "F on S's site", "site": ["S", "4a", 0, 0.3969, 0.6948]}, "method": {"name": "HSE06 supercell at one k-point, with the atoms held where r²SCAN+rVV10 left them after a search in PBEsol, and corrected for its size", "program": "VASP 6.6.1, with our DFT code for the band gap and the permittivities, and pydefect 0.10.1 for the correction", "known_error": "Twenty donors' levels were 0.13 eV from measured ones on average, but the eight deeper than 0.1 eV were 0.3 off and the worst 1.2."}, "notes": ["Charges from +1 to −3 were calculated, in a supercell of 50 atoms whose images lie 9.7 Å apart. There, at one mean-value k-point, away from Γ, VASP relaxed 22 defect structures with PBEsol, and then, with r²SCAN+rVV10, the best at each charge that the defect held. A relaxation stops, often at its first step in the second functional, once it is predicted to gain under 4 meV more in the first or 8 meV in the second, and that gain is counted. One that runs out of steps may have up to 50 meV left. The size correction (after Kumagai and Oba) uses a static permittivity of 6.7 to 12.6 by axis. Of three sites it is on the one that is lowest at a charge of +1, by 0.12 and 0.18 eV in PBEsol. Its other charges were started only there, and on another site its levels may differ.", "Only the nearest neighbours are listed, so longer bonds may be left out.", "The remaining notes are on the crystal's structure and ground state.", "The gap in r²SCAN+rVV10 is typically 20 to 30% too narrow, by our tests."], "caution": "Some of these results are doubtful; see the notes after them.", "structure": {"cell": {"a": 3.763, "b": 19.235, "c": 6.157}, "sites": [["In", "4a", 0, 0.1667, 0], ["Ga", "4a", 0, 0.3856, 0.0555], ["S", "4a", 0, 0.0646, 0.7064], ["S", "4a", 0, 0.2797, 0.2402], ["S", "4a", 0, 0.3969, 0.6948]], "relaxed_in": "r²SCAN+rVV10", "starting_structure": "a calculated one from the Materials Project"}, "values": {"host_band_gap_eV": 2.77, "stable_charges": null, "transition_levels": [{"charges": "+1/-1", "above_valence_band_eV": null, "below_conduction_band_eV": null}]}, "ground_state": {"method": "r²SCAN+rVV10", "program": "our DFT code", "energy_above_hull_meV_per_atom": 0, "magnetic_order": "none"}, "notes_on_the_results": {"notes": ["VASP then ran HSE06 on five of the defect's structures and on the perfect cell, with the atoms held. Those are the states that were stable in r²SCAN or might become so, and the hybrid hasn't tested any other charge. The valence-band top is the perfect cell's highest level, moved by r²SCAN's step from its k-point to the true top, and the gap of 2.8 eV is HSE06's by our DFT code.", "As the Fermi level rises through the gap, the defect's charge seems to go from +1 to −1. (+1/−1) isn't settled: at a charge of 0, the study in r²SCAN, with self-interaction taken out, traps its electron, and the hybrid binds it less than that study does, and by under 0.6 eV if at all, on a structure from that study. Whatever that state's energy, the charges +1 and −1 cross 2.35 eV above the valence-band top and 0.42 eV below the conduction-band bottom, so the donor level is at least that deep. The charge of −1 may not be stable at all, since the state at a charge of 0 may lie lower.", "Counting from the valence-band top, the study from r²SCAN+rVV10's energies, in the same gap, has (+1/0) at 2.23 eV; (0/−1) at 2.34 eV. That study's energy at a charge of 0 isn't plain r²SCAN's, whose self-interaction tends to spread a carrier. The trapped electron's energy is taken from its orbital, as calculated in the same structure without that carrier. Not all of that study's levels are settled.", "At a charge of +1, it has 1 Ga at 1.93 Å and 2 In at 2.51 to 2.58 Å, where S had 1 Ga at 2.23 Å and 2 In at 2.54 Å, and lies 0.7 Å off the site. At a charge of −1, it has 1 Ga at 1.83 Å and 2 In at 2.54 to 2.61 Å, where S had 1 Ga at 2.23 Å and 2 In at 2.54 Å, and lies 0.8 Å off the site.", "With self-interaction taken out, the study in r²SCAN traps an electron 0.54 eV from the conduction-band bottom, at a charge of 0. Methods can differ by half an eV or more on such a carrier, even on one structure.", "These further numbers aren't settled. A state at a charge of 0 isn't counted, since a carrier is bound less than in r²SCAN with its self-interaction taken out. If it is counted, then by HSE06's own states, at +1, 0, −1 and −2, the metastable (+1/0) lies 0.22 eV below the conduction-band bottom.", "HSE06 often makes so wide a gap too narrow, by a few tenths of an eV or, in the widest, by over 2 eV, so levels may lie further from one edge or both than is given, and one just inside the true gap may be missed."]}, "run_times": {"this_property": ["Our DFT code, r²SCAN single point, 2 runs (10 atoms): 9 s (40 k-points) and 22 s (200 k-points) on 4 vCPUs (AMD EPYC).", "Our DFT code, r²SCAN single point with band energies, 3 runs (10 atoms): from 12 s (40 k-points, bands at 14 k-points) to 25 s (40 k-points, bands at 63 k-points) on 4 vCPUs (AMD EPYC), summing to 50 s.", "Our DFT code, HSE06 single point with band energies (10 atoms, 48 k-points, bands at 4 k-points): 66 s on 16 vCPUs (AMD EPYC).", "Our DFT code, r²SCAN DFPT Γ-point phonons, permittivity and Born charges with their ground state (10 atoms, 60 k-points, further k-points of its own for the field's response): 38 s on 16 vCPUs (AMD EPYC).", "pydefect, finite-size charge corrections, 31 runs: 2 to 3 s each on 4 vCPUs (AMD EPYC), summing to 67 s.", "Its runs, timed or not, include those on the perfect crystal, and the semilocal search for the defect's structures."]}}